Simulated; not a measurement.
{"formula": "Ti2Mn2Rh2GeSi", "space_group": "P-4m2", "property": "orbital make-up of the electronic states", "method": {"name": "r²SCAN, with Löwdin's projections of the states", "program": "our DFT code", "known_error": "In our tests on 61 crystals, our DFT code and VASP agreed within 0.05 eV on a centre and 1 point on a share nine times in ten, but another choice of orbitals often changes a share by 10 to 60% of itself, and typically moves a centre by 0.1 eV, or by 0.3 for an early metal's d and 0.7 for a metal's p."}, "notes": ["Our DFT code projects the states on free atoms' orbitals, made orthogonal by Löwdin's method, and our own script averages over energy, so counts and shares are approximate.", "A shell's centre is the mean energy of the middle 80% of its filled states, over all its element's atoms, and its marks are the means around their 10% and 90% points. Its count includes its share of the bonds, so a formally empty shell has one too.", "Energies are from the valence-band top, and states are counted down to −12 eV, or −17 for Ti 3d, Ge 4s, Ge 4p and Si 3p. A shell may have gaps between its marks, so its centre is a mean and needn't be a level. Weight in a distant band can pull a mark far out, and the centre too.", "The shares of the highest filled and the lowest empty state are means over any states that are degenerate with them. Those within 0.3 eV can differ, since a flatter band nearby can outweigh that state.", "The rest of the states lies in shells that aren't named, such as most elements' outer s, or in no orbital, as between the atoms. Most metals' empty p shells aren't projected on, so their neighbours' counts and shares take in part of that weight.", "The remaining notes are on the crystal's structure and ground state.", "In an intermetallic compound, boride, carbide or silicide of a transition metal, the gap in r²SCAN can be too wide as well as too narrow."], "values": {"filled_shells": {"Ti 3d": {"electrons_per_atom": 2.9, "centre_eV": -2.76, "lower_mark_eV": -5.9, "upper_mark_eV": -1.0}, "Mn 3d": {"electrons_per_atom": 6.1, "centre_eV": -1.45, "lower_mark_eV": -3.9, "upper_mark_eV": -0.7}, "Rh 4d": {"electrons_per_atom": 8.3, "centre_eV": -3.99, "lower_mark_eV": -5.8, "upper_mark_eV": -2.0}, "Ge 4s": {"electrons_per_atom": 1.3, "centre_eV": -10.33, "lower_mark_eV": -11.2, "upper_mark_eV": -5.4}, "Ge 4p": {"electrons_per_atom": 3.1, "centre_eV": -4.62, "lower_mark_eV": -6.5, "upper_mark_eV": -2.1}, "Si 3p": {"electrons_per_atom": 3.0, "centre_eV": -4.58, "lower_mark_eV": -6.5, "upper_mark_eV": -2.0}}, "shares_within_0.3_eV_of_the_valence_band_top_percent": {"Mn 3d": 44, "Ti 3d": 25, "Rh 4d": 18, "Si 3p": 2, "Ge 4p": 2, "the rest": 9}, "shares_within_0.3_eV_of_the_conduction_band_bottom_percent": {"Mn 3d": 31, "Rh 4d": 29, "Ti 3d": 28, "Ge 4p": 3, "Si 3p": 3, "the rest": 6}, "shares_of_the_highest_filled_state_percent": {"Ti 3d": 35, "Mn 3d": 34, "Rh 4d": 18, "Si 3p": 1, "Ge 4p": 1, "the rest": 12}, "shares_of_the_lowest_empty_state_percent": {"Rh 4d": 45, "Ti 3d": 31, "Ge 4p": 5, "Mn 3d": 4, "Si 3p": 4, "the rest": 11}}, "structure": {"cell": {"a": 4.169, "c": 5.904}, "sites": [["Ti", "1a", 0, 0, 0], ["Ti", "1c", 0.5, 0.5, 0.5], ["Mn", "2g", 0, 0.5, 0.2532], ["Rh", "2g", 0, 0.5, 0.7449], ["Ge", "1b", 0.5, 0.5, 0], ["Si", "1d", 0, 0, 0.5]], "relaxed_in": "r²SCAN", "starting_structure": "a calculated one from the Open Quantum Materials Database"}, "ground_state": {"method": "r²SCAN", "program": "our DFT code", "energy_above_hull_meV_per_atom": 115, "magnetic_order": "none"}, "run_times": {"this_property": ["Our DFT code, r²SCAN single point with density of states (8 atoms, 245 k-points, 1,690-point k-mesh for the density of states): 55 s on 4 vCPUs (AMD EPYC)."]}}